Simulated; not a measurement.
{"formula": "Sc4CoRu", "space_group": "P4/mmm", "property": "relaxed structure and formation energy", "method": {"name": "r²SCAN", "program": "dft", "known_error": "On magnetic metals in our tests, it missed measured formation enthalpies by 0.08 eV per atom and volumes by 2% on average. Its competing phases and elements may have used any of our builds. Put on one zero, their energies agreed within 0.13 meV per atom in nine of ten, but about one magnetic run in fifty ended in another state."}, "notes": ["A learned potential took the relaxation's first steps, and DFT finished it. No distortion of lower symmetry was looked for, except any that an order of spins or orbitals brings, so the crystal may be unstable against one.", "The hull is built from a list of measured and predicted phases of these elements, in the same method. Most of those were relaxed by a learned potential and then loosely by DFT, which in a few left the potential's cell as it was.", "In our tests the cohesive energies of 22 transition metals missed by 0.4 eV per atom on average, and a compound carries its elements' errors in proportion.", "The states at the Fermi level are averaged over about 0.1 eV.", "A label such as Sc1 counts that element's sites, in the structure's order.", "The formation energy is relative to hcp Sc (ferromagnetic in r²SCAN, unlike the real metal; the moments lower that metal by about 40 meV per Sc atom), ferromagnetic fcc Co (lower in r²SCAN than its usual form) and hcp Ru.", "Our list of phases has no other structure of this formula, so none was compared.", "r²SCAN puts the magnetic metals Cr, Fe and Co too low in energy beside many of their compounds, so one that has been made can seem unstable, most of all where that element is among its competing phases. In our tests, the formation energies of CoSb, Co₂P, Zr₂Co, HfCo₂, FeGe, FeSi and Cr₃Si lay about 0.1 to 0.2 eV per atom above measured ones, but those of Pt's alloys with Cr or Fe (CrPt₃, FePt, FePt₃ and Fe₃Pt) lay about as far below.", "r²SCAN can give a metal moments that are too large, or that the real one lacks, and can choose the wrong order."], "structure": {"cell": {"a": 3.21, "c": 11.395}, "sites": [["Sc", "2g", 0, 0, 0.3664], ["Sc", "2h", 0.5, 0.5, 0.1319], ["Co", "1a", 0, 0, 0], ["Ru", "1d", 0.5, 0.5, 0.5]], "relaxed_in": "r²SCAN", "before_relaxation": {"source": "a calculated one from the Alexandria database", "space_group": "P4/mmm", "cell": {"a": 3.178, "c": 11.627}, "sites": [["Sc", "2g", 0, 0, 0.3661], ["Sc", "2h", 0.5, 0.5, 0.1297], ["Co", "1a", 0, 0, 0], ["Ru", "1d", 0.5, 0.5, 0.5]]}}, "values": {"formation_energy_eV_per_atom": -0.365, "energy_above_hull_meV_per_atom": 0, "cohesive_energy_eV_per_atom": 4.89, "band_gap_eV": 0.0, "states_at_fermi_level_per_eV_per_atom": 0.33, "unenhanced_sommerfeld_coefficient_mJ_per_K2_per_mol_of_atoms": 0.77, "density_g_per_cm3": 4.81, "volume_Å3_per_atom": 19.57, "magnetic_order": "ferromagnetic", "kind_of_order_is_decided_in_this_method": true, "net_moment_μB_per_formula_unit": 1.01, "dimensions_of_bonding": 3, "is_polar": false, "nearest_neighbours_Å": {"Sc–Co": 2.72, "Sc–Ru": 2.73}, "neighbours": {"Sc1": "4 Ru at 2.73 Å and 9 Sc (1 at 3.04, 4 at 3.21 and 4 at 3.51 Å)", "Sc2": "4 Co at 2.72 Å and 9 Sc (1 at 3.01, 4 at 3.21 and 4 at 3.51 Å)", "Co": "8 Sc at 2.72 Å [cube]", "Ru": "8 Sc at 2.73 Å and 4 Ru at 3.21 Å"}, "shortest_distances_of_other_pairs_Å": {"Co–Co": 3.21}, "lowest_mixture_of_other_formulas": [{"formula": "Sc11Ru4", "space_group": "Fm-3m", "share_of_atoms": 0.625, "formation_energy_eV_per_atom": -0.411, "structure_is_from": "the Materials Project"}, {"formula": "ScCo", "space_group": "Pm-3m", "share_of_atoms": 0.333, "formation_energy_eV_per_atom": -0.295, "structure_is_from": "the Materials Project"}, {"formula": "Sc", "share_of_atoms": 0.042}], "energy_above_that_mixture_meV_per_atom": -9}, "run_times": {"relaxation_and_ground_state": ["The learned potential PET-OMat, first guess at the structure, which DFT may not use (6 atoms): 6 s on 4 vCPUs (AMD EPYC).", "r²SCAN single point, 11 runs: from 11 s (6 atoms, 72 k-points, spin-polarised) to 44 s (12 atoms, 128 k-points, spin-polarised, light settings) on 4 vCPUs (Intel Xeon), summing to 5.3 min.", "r²SCAN single point, 4 runs (spin-polarised): from 23 s (24 atoms, 121 k-points, light settings) to 77 s (24 atoms, 242 k-points) on 16 vCPUs (Intel Xeon), summing to 2.6 min.", "r²SCAN relaxation, 3 runs (spin-polarised): from 13 s (6 atoms, 324 k-points, 5 steps) to 2.9 min (24 atoms, 242 k-points, 4 steps) on 16 vCPUs (Intel Xeon), summing to 3.6 min.", "r²SCAN single point with band energies (6 atoms, 968 k-points, bands at 168 k-points, spin-polarised): 13 s on 16 vCPUs (Intel Xeon).", "Together these used 2.1 vCPU-hours."]}}